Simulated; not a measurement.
{"material": "amorphous Sc₂O₃", "defect": "Yb in place of Sc", "method": "These results are calculated by density functional theory, in the hybrid HSE06 unless a key names another functional. The film is modelled by 6 periodic cells, with no surface, which were chosen from 11 for a low energy and a wide gap. First the learned potential PET-MAD-S 1.6 quenched them from the melt at about 300 K/ps, with springs to keep hot anions from pairing. r²SCAN then aged each by keeping whichever of over 100 local disturbances lowered it, and r²SCAN+rVV10 relaxed it to zero stress. Plain r²SCAN then relaxed its atoms once more. Each site is a random Sc atom of a cell. The film only relaxes about the defect, and isn't melted or annealed with it, so an impurity that was there during growth may be bonded otherwise. Our plane-wave PAW DFT code relaxed each charge at fixed volume and spin, first in r²SCAN (500 eV) from distorted starts and from the neighbouring charges' structures, and then in HSE06 (450 eV) from the best of those, at Γ. Spin–orbit coupling and zero-point motion are left out. Charged cells have Kumagai and Oba's correction, and vertical levels that of Gake et al., both in our own code, with the film's dielectric constants from perturbation theory in r²SCAN, at Γ in one to three of its cells.", "known_error": "In our tests, mostly on vacancies, H and main-group guests in oxides and nitrides, a site's thermodynamic level in HSE06 moved by 0.05 eV in VASP at the same structures (root mean square), by 0.2 in a cell four times as large, and by 0.2 with 60% more starts, which moved a mean of six sites by 0.1. Most hardly moved, and a few by 1 eV or more. Those starts moved HSE06's vertical levels by 0.4 eV, and formation energies in both HSE06 and r²SCAN by 0.2, apart from two sites in Si₃N₄. Where we compared them, HSE06's gaps of such cells lay from about 1.5 eV under measured ones (SiO₂ and AlN) to about 1 over (Nb₂O₅), so whether a level near an edge is in a real film's gap isn't settled.", "check_against_measurements": "In HSE06, eleven vertical levels in amorphous oxides were 0.9 eV from measured absorption, photoemission and detrapping energies (root mean square), which misses our bar of 0.6, though an absorption also has the attraction that these leave out. The error in a change was 1.2 eV, against 2.1 for predicting none. HSE06's thermodynamic levels in two silicate glasses failed against redox potentials in melts: under 80% of pairs were in order, and changes were worse than predicting none. A melt compensates each charge and these cells don't, and the errors follow the defect's charge, by about 1 eV for each unit.", "warnings": ["Where a relaxed state has an unpaired hole on the film's anions, its spin was only tried parallel to the 4f shell's."], "definitions": "A level is the Fermi level at which two relaxed charges are equal in energy, whatever barrier lies between them. A vertical level keeps the atoms of its first charge, and has no attraction between electron and hole. Each method's edges are its own highest filled and lowest empty levels of the same cell with nothing added. They can be tail states, and they and the film's own traps can lie on the miscoordinated atoms that a fast quench leaves. U is the level at which a charge gains an electron less that at which it loses one. It is given only at sites where every carrier is on or beside the defect, and the spin on the Yb changes in both steps with no bond between anions made or broken, so its mean needn't be the difference of the mean levels. A carrier counts as spread if under about half of it lies in a sphere of 15 atoms' volume. So small a cell can't hold a shallow, hydrogen-like state. A state with no unpaired electron is spin-restricted. Each method has its own state of each charge, which is the lowest that it found, except that one with a spread carrier has to be 0.7 eV lower to count, and one with a carrier trapped elsewhere 0.5 eV. Charges that weren't tried can be lower, as the film itself can trap further carriers. A bond is any contact within 0.45 Å of the covalent radii's sum that no third atom bridges at over 80°. Formation energies have the Fermi level at the method's own valence edge, and exchange atoms with fcc Yb and hcp Sc. They leave out what the glass itself gained, where undoing the defect shows a gain. If the Yb held all the change, its formal valence would be the charge plus 3. An atom's spin or share is that in its Voronoi cell.", "charges_tried": ["+1", "0", "−1"], "site": "5 of 6", "place_angstrom": [5.27, 9.84, 4.9], "bonds_of_the_Sc_that_was_there_in_r2scan": "O at 2.05, O at 2.08, O at 2.08, O at 2.10, O at 2.17, O at 2.43 Å", "the_host_cells_atoms_by_number_of_bonds_in_r2scan": {"O": {"3": 8, "4": 53, "5": 2}, "Sc": {"5": 11, "6": 26, "7": 5}}, "structure_before_relaxing_made_from_the_r2scan_host": {"lattice_angstrom": [[10.518, -0.123, 0.108], [-0.118, 10.982, 0.083], [0.105, 0.084, 10.846]], "positions_angstrom": {"O1": [6.5, -0.03, 3.46], "O2": [6.84, 2.67, 5.05], "O3": [3.23, 4.29, 2.77], "O4": [3.95, -0.95, 3.33], "O5": [5.04, 7.86, 0.3], "O6": [5.99, 0.11, 6.39], "O7": [1.18, 1.28, 5.27], "O8": [9.23, 2.09, 10.16], "O9": [8.89, 8.97, 6.63], "O10": [5.4, 5.91, -1.46], "O11": [10.9, 10.58, 10.19], "O12": [6.25, -0.32, 0.74], "O13": [9.0, -0.37, 1.39], "O14": [6.27, 8.39, 5.98], "O15": [8.16, 3.49, 7.5], "O16": [5.26, 9.25, 8.31], "O17": [3.16, 1.71, 8.37], "O18": [5.86, 2.42, 2.44], "O19": [6.55, 3.13, 10.33], "O20": [8.63, 0.66, 7.03], "O21": [10.67, 5.75, 2.15], "O22": [0.53, 10.8, 7.45], "O23": [5.48, 3.18, 7.77], "O24": [0.5, 2.74, 8.07], "O25": [7.52, 6.22, 3.82], "O26": [0.6, 2.98, 2.21], "O27": [2.74, 4.35, 7.74], "O28": [1.46, 2.12, 10.8], "O29": [7.48, 7.95, 8.78], "O30": [11.72, 0.1, 1.99], "O31": [9.42, 0.78, 4.06], "O32": [5.35, 4.83, 4.64], "O33": [3.49, 9.95, 0.95], "O34": [5.79, 8.33, 3.07], "O35": [3.35, 1.62, 3.09], "O36": [3.02, 10.1, 9.26], "O37": [5.55, 5.5, 1.45], "O38": [8.7, 8.67, 3.5], "O39": [9.23, 3.96, 4.58], "O40": [8.34, 5.58, 9.3], "O41": [8.46, 2.61, 1.83], "O42": [0.13, 5.57, 7.64], "O43": [3.38, 10.1, 5.92], "O44": [1.27, 3.91, 5.24], "O45": [11.55, 6.57, 4.77], "O46": [8.19, 5.34, 1.13], "O47": [3.52, 7.18, 3.81], "O48": [-0.1, 8.02, 9.47], "O49": [8.73, 6.26, 6.18], "O50": [6.28, 5.56, 6.9], "O51": [2.6, 6.85, 1.38], "O52": [7.87, 8.06, 0.92], "O53": [2.52, 6.78, 9.68], "O54": [5.7, 11.73, 9.17], "O55": [8.25, 10.55, 9.48], "O56": [1.39, 8.05, 7.1], "O57": [3.48, 4.03, 10.62], "O58": [3.83, 2.79, 5.69], "O59": [3.76, 6.68, 6.73], "O60": [0.93, 9.63, 4.45], "O61": [-0.04, 8.36, 1.3], "O62": [3.76, 12.43, 0.53], "O63": [0.44, 4.79, 10.35], "Sc64": [4.93, 9.73, 10.27], "Sc65": [2.27, 8.16, 5.33], "Sc66": [4.77, 0.51, 2.03], "Sc67": [1.0, 6.9, 11.03], "Sc68": [4.08, 6.03, 10.86], "Sc69": [-0.15, 9.83, 2.69], "Sc70": [2.46, 0.13, 4.19], "Sc71": [1.27, 9.39, 8.56], "Sc72": [10.0, 0.84, 8.66], "Sc73": [1.88, 3.52, 9.44], "Sc74": [7.03, 6.83, 10.56], "Sc75": [2.06, 2.59, 6.62], "Sc76": [2.07, 5.88, 3.12], "Sc77": [4.53, 3.13, 3.89], "Sc78": [4.14, 10.96, 7.67], "Sc79": [3.9, 8.4, 2.1], "Sc80": [8.91, 6.89, 2.31], "Sc81": [9.2, 7.08, 8.05], "Sc82": [5.51, 6.31, 3.33], "Sc83": [9.27, 9.21, -0.13], "Sc84": [2.1, 6.3, 7.84], "Sc85": [7.44, 4.71, 5.33], "Sc86": [7.19, 9.55, 2.24], "Sc87": [7.39, 1.07, 10.39], "Sc88": [6.74, 4.52, 8.58], "Sc89": [9.63, 4.0, 8.81], "Sc90": [10.09, -0.31, 5.8], "Sc91": [7.99, 7.82, 5.19], "Sc92": [4.67, 2.43, 9.55], "Sc93": [5.48, 7.33, 7.62], "Sc94": [4.44, 4.57, 6.56], "Sc95": [2.24, 11.23, 10.89], "Sc96": [7.3, 9.84, 7.71], "Sc97": [10.63, 2.53, 4.25], "Sc98": [6.94, 1.9, 6.86], "Sc99": [2.62, 2.8, 1.51], "Sc100": [7.62, 1.66, 3.51], "Sc101": [6.74, 3.82, 1.28], "Sc102": [9.84, 4.16, 1.33], "Sc103": [-0.06, 5.33, 5.59], "Sc104": [-0.33, 1.41, 0.99], "Yb105": [5.27, 9.84, 4.9]}}, "gap_in_hse06_ev": 5.32, "gap_in_r2scan_ev": 4.04, "levels": [{"charges": "+1/0", "above_valence_edge_in_hse06_ev": 0.91, "below_conduction_edge_in_hse06_ev": 4.42, "above_valence_edge_in_r2scan_ev": 0.2, "notes_on_hse06": ["Here a carrier lies mainly on the film's atoms beyond the defect's first neighbours at charge +1, in a trap that the film has anyway or that the defect made."]}, {"charges": "0/−1", "above_valence_edge_in_hse06_ev": 4.49, "below_conduction_edge_in_hse06_ev": 0.83, "above_valence_edge_in_r2scan_ev": 2.99}], "vertical_levels": [{"from_charge": "0", "to_charge": "−1", "above_valence_edge_in_hse06_ev": 5.44, "below_conduction_edge_in_hse06_ev": -0.12, "notes_on_hse06": ["Here it lies within the conduction band."]}, {"from_charge": "−1", "to_charge": "0", "above_valence_edge_in_hse06_ev": 3.49, "below_conduction_edge_in_hse06_ev": 1.83}], "states_in_hse06": [{"charge": "+1", "unpaired_electrons": 2, "carriers": "some trapped elsewhere in the film", "lowest_of_the_charges_tried_at_fermi_levels": "below 0.91 eV", "formation_energy_in_r2scan_ev": 0.81, "correction_included_in_hse06_ev": 0.22, "bonds_of_the_added_Yb": "O at 2.16, O at 2.17, O at 2.18, O at 2.23, O at 2.24, O at 2.34 Å", "atoms_with_most_spin": [{"atom": "Yb105", "spin": 0.99}, {"atom": "O17", "spin": 0.83, "from_the_added_atom_angstrom": 5.0, "bonds": "Sc at 2.18, Sc at 2.23, Sc at 2.35, Sc at 2.66 Å"}], "other_minima": [{"uncorrected_energy_over_this_in_hse06_ev": 0.28, "unpaired_electrons": 2}, {"uncorrected_energy_over_this_in_hse06_ev": 0.5, "unpaired_electrons": 2}], "unpaired_electrons_tried_in_either_method": [2], "starts": {"HSE06": 3, "r²SCAN": 9}, "largest_force_ev_per_angstrom": 0.032, "relaxed_positions_of_atoms_that_moved_over_0.15_angstrom": {"O14": [6.38, 8.27, 6.03], "O15": [8.17, 3.38, 7.62], "O17": [3.26, 1.7, 8.24], "O36": [3.01, 10.3, 9.2], "O59": [3.86, 6.56, 6.82], "Sc75": [1.98, 2.69, 6.53]}}, {"charge": "0", "unpaired_electrons": 1, "carriers": "on or beside the defect", "lowest_of_the_charges_tried_at_fermi_levels": "above 0.91 eV and below 4.49 eV", "formation_energy_in_r2scan_ev": 1.01, "bonds_of_the_added_Yb": "O at 2.16, O at 2.18, O at 2.18, O at 2.21, O at 2.23, O at 2.40 Å", "atoms_with_most_spin": [{"atom": "Yb105", "spin": 0.99}], "unpaired_electrons_tried_in_either_method": [1], "starts": {"HSE06": 1, "r²SCAN": 9}, "largest_force_ev_per_angstrom": 0.051}, {"charge": "−1", "unpaired_electrons": 0, "carriers": "on or beside the defect", "lowest_of_the_charges_tried_at_fermi_levels": "above 4.49 eV", "formation_energy_in_r2scan_ev": 4.0, "correction_included_in_hse06_ev": -0.03, "bonds_of_the_added_Yb": "O at 2.23, O at 2.27, O at 2.28, O at 2.31, O at 2.35, O at 2.51 Å", "unpaired_electrons_tried_in_either_method": [0], "starts": {"HSE06": 1, "r²SCAN": 9}, "largest_force_ev_per_angstrom": 0.025, "relaxed_positions_of_atoms_that_moved_over_0.15_angstrom": {"O4": [3.76, -0.99, 3.26], "O6": [6.05, 0.15, 6.56], "O14": [6.47, 8.28, 6.12], "O43": [3.23, 10.23, 5.98], "O54": [5.62, 11.68, 9.29], "O59": [3.87, 6.59, 6.81]}}]}